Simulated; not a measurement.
{"formula": "BaZnBe2(BO3)2F2", "space_group": "P-3", "property": "orbital make-up of the electronic states", "method": {"name": "r²SCAN, with Löwdin's projections of the states", "program": "our DFT code", "known_error": "In our tests on 61 crystals, our DFT code and VASP agreed within 0.05 eV on a centre and 1 point on a share nine times in ten, but another choice of orbitals often changes a share by 10 to 60% of itself, and typically moves a centre by 0.1 eV, or by 0.3 for an early metal's d and 0.7 for a metal's p."}, "notes": ["Our DFT code projects the states on free atoms' orbitals, made orthogonal by Löwdin's method, and our own script averages over energy, so counts and shares are approximate.", "A shell's centre is the mean energy of the middle 80% of its filled states, over all its element's atoms, and its marks are the means around their 10% and 90% points. Its count includes its share of the bonds, so a formally empty shell has one too.", "What a shell has below the lowest energy that is counted, as in the 2s bands of N, O and F, is left out, so its count can be short.", "In our tests against measurement (in arXiv:1505.05245 and arXiv:2007.11150), r²SCAN put the d states of Zn and Cd 1.6 to 3.2 eV too high.", "Energies are from the valence-band top, and states are counted down to −12 eV, or −17 for Ba 5p and Zn 3d. A shell may have gaps between its marks, so its centre is a mean and needn't be a level. Weight in a distant band can pull a mark far out, and the centre too.", "The shares of the highest filled and the lowest empty state are means over any states that are degenerate with them. Those within 0.3 eV can differ, since a flatter band nearby can outweigh that state.", "The empty d shell of Ba is projected on for the shares, and not for the counts.", "The d shell of Ba is wide enough to take in part of the neighbours' states, so its weight in the filled states can be too high.", "These states are calculated without spin–orbit coupling, which would split Ba 5p.", "The remaining notes are on the crystal's structure and ground state.", "The gap in r²SCAN is typically 20 to 30% too narrow, by our tests."], "caution": "Some of these results are doubtful; see the notes after them.", "structure": {"cell": {"a": 4.598, "c": 7.686}, "sites": [["Ba", "1a", 0, 0, 0], ["Zn", "1b", 0, 0, 0.5], ["Be", "2d", "1/3", "2/3", 0.2758], ["B", "2d", "1/3", "2/3", 0.6715], ["O", "6g", 0.0263, 0.375, 0.6719], ["F", "2d", "1/3", "2/3", 0.0652]], "relaxed_in": "r²SCAN", "starting_structure": "a calculated one from the Open Quantum Materials Database"}, "values": {"filled_shells": {"Ba 5p": {"electrons_per_atom": 5.9, "centre_eV": -10.24, "lower_mark_eV": -10.4, "upper_mark_eV": -8.5}, "Zn 3d": {"electrons_per_atom": 10.0, "centre_eV": -3.56, "lower_mark_eV": -4.8, "upper_mark_eV": -1.6}, "B 2p": {"electrons_per_atom": 1.1, "centre_eV": -4.46, "lower_mark_eV": -5.9, "upper_mark_eV": -2.2}, "O 2p": {"electrons_per_atom": 5.0, "centre_eV": -2.85, "lower_mark_eV": -6.1, "upper_mark_eV": -0.5}, "F 2p": {"electrons_per_atom": 5.7, "centre_eV": -3.6, "lower_mark_eV": -5.1, "upper_mark_eV": -2.3}}, "shares_within_0.3_eV_of_the_valence_band_top_percent": {"O 2p": 78, "Zn 3d": 16, "F 2p": 1, "the rest": 4}, "shares_within_0.3_eV_of_the_conduction_band_bottom_percent": {"B 2p": 5, "O 2p": 4, "Ba 5d": 1, "the rest": 90}, "shares_of_the_highest_filled_state_percent": {"O 2p": 81, "Zn 3d": 14, "F 2p": 1, "the rest": 4}, "shares_of_the_lowest_empty_state_percent": {"B 2p": 4, "O 2p": 3, "the rest": 93}}, "ground_state": {"method": "r²SCAN", "program": "our DFT code", "energy_above_hull_meV_per_atom": 0, "magnetic_order": "none"}, "notes_on_the_results": {"notes": ["The highest energy at which Ba 5p holds most of the states is −10.00 eV, and the next band begins 3.10 eV above that.", "The rest of the states lies in shells that aren't named, such as most elements' outer s, or in no orbital, as between the atoms. At the conduction-band bottom it is so large that the named shells are a poor description. Most metals' empty p shells aren't projected on, so their neighbours' counts and shares take in part of that weight."]}, "run_times": {"this_property": ["Our DFT code, r²SCAN single point with density of states, 2 runs (14 atoms, 196 k-points, 1,568-point k-mesh for the density of states): 15 s each on 16 vCPUs (AMD EPYC).", "Of these, the runs added for the analysis of the shells (methods run: r²SCAN) used 4.0 vCPU-minutes.", "Of these, the runs added for the analysis of the band edges (methods run: r²SCAN) used 4.0 vCPU-minutes.", "A calculation may also rest on runs that weren't added for it."]}}